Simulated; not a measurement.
{"film": "amorphous InGaZnO₄", "defect": "one added H", "method": "Plane-wave PAW DFT in VASP 6.6.1, with the potentials In_d, Ga_d_GW, Zn, O and H, at 450 eV, in a periodic amorphous cell of about 72 metal atoms, made self-consistent at the one k-point (¼, ¼, ¼). Each run begins with a rough one in PBEsol, which in a charged cell gives a BRMIX warning, as it starts from neutral atoms. Every run is a single point at a structure that r²SCAN relaxed in our DFT code, in a cell that a learned potential had quenched. A defect's structure is a minimum from a search about one site. It needn't be the lowest there, nor its charge the stable one. The cell has one defect for about 100 O, and a uniform background cancels any charge. Its O are matched to the perfect film's by the least movement, which also names any vacant site, and a distance from the defect is from the nearest of that site and its H. r²SCAN and LAK are meta-GGAs, and HSE06 is a screened hybrid. A shift is a core electron's binding energy, as XPS sees it, less its element's mean in the perfect cell. An initial-state shift has no hole, and is that of the depth of r²SCAN's 1s level, for the metals too. A shift with the hole comes from the cost in total energy of taking an electron from one atom's O 1s, In 3d, Ga 2p or Zn 2p shell and out of the cell, while the valence electrons relax, without spin, and the atoms and the other core electrons are held. That cost less the 1s level's depth is set against its mean over eight O, or two atoms of that metal, drawn at random from the perfect cell, and the difference is added to the initial-state shift. A defect's cell is aligned with the perfect one on the levels of the half of the atoms that lie furthest from the defect. The atoms described are any hydroxyl's O, the nearest metal to any H on metal and, where electrons are trapped, the nearby metal or pair of metals whose spheres gain most s electrons in r²SCAN. Beside an H, those must also match the metals that hold the electrons in our DFT code. If that leaves no O or no metal, the most changed one is added, which is that within 4 Å whose 1s level the defect moves most, up or down. In, Ga and Zn count as bonded to O within 2.65, 2.35 and 2.5 Å, and to H within 2.45, 2.2 and 2.25, and H to O within 1.3.", "film's_making": "The film is modelled by 8 cubic, periodic and stoichiometric cells of 168 atoms, with no surface and no hydrogen of their own. A learned potential cooled each from a melt, at 10 K/ps from 1,900 to 700 K, at no pressure. r²SCAN relaxed the cells to zero pressure, though a cube keeps a shear stress of about 1 GPa, and aged them: it put a vacancy (neutral, and +2) or a proton at each O, or a hydride beside each metal atom, relaxed, undid that and relaxed again, and kept any form that was over 0.04 eV lower with no O–O or metal–metal bond. A wider search can still find lower ones. A sputtered or ALD film isn't made so, and its structure may differ.", "known_errors": "An initial-state shift can have the wrong sign beside a defect: in our first 450 or so defects, r²SCAN's hole added 0.4 to 1.0 eV at a hydroxyl, and took 0.3 to 1.0 eV from a metal with trapped electrons, 0.2 ± 0.1 from a hydride's metal and 0.1 ± 0.2 from an O beside a vacancy. Beside a charged defect that was alone, with no free carriers, the shifts would be roughly 0.2 eV higher for each positive charge and lower for each negative one, which can be 100% of them, and that isn't added. The few drawn atoms leave the zero of the shifts with a hole unsure by about 0.04 eV, or 8% of a shift of 0.5 eV. In five defects' cells, a cutoff of 600 eV or four k-points moved r²SCAN's shifts by at most 0.01 eV, or 2% of their mean size. Between gases, such shifts were within about 5% of those of PySCF with all electrons, though each metal had only two or three gases. No larger cell was tried, and no second code has repeated a film.", "lab_check": "Against hydroxyls' measured O 1s shifts in eight crystalline hydroxides and oxyhydroxides, r²SCAN's were 14% (0.16 eV) off on average, mostly too small, which passes our bar of 25%. LAK's and HSE06's were 12% off. In amorphous InGaZnO₄, ZnGa₂O₄ and ZnAl₂O₄, seven separations of O 1s from a metal's line, less the same in that metal's own oxide, were 92% (0.23 eV) off in r²SCAN, which misses that bar, though the sources themselves scatter by 0.1 to 0.3 eV. The shifts of metal–metal bonds in GaSe and InSe had the right sign and were 33% too small, but are too few for a test. No shift at a vacancy or a hydride was checked.", "series": "XPS shifts: added H atoms in amorphous InGaZnO₄", "cell": {"name": "cell 1, site 97", "atoms_with_no_defect": "In24 Ga24 Zn24 O96", "side_Å": 12.93, "film's_density_g/cm³": 5.84}, "charge": "−1", "hydrogen_is": "a hydroxyl", "atoms_within_4_Å_of_the_defect_or_described_below,_by_their_numbers_in_this_cell,_xyz_in_Å": "H 168: 0.00 0.00 0.00; O 104: 0.05 -0.06 -0.98; O 147: 0.62 0.40 1.62; Zn 57: 2.01 -0.60 -1.18; Ga 32: 1.06 2.09 1.26; O 165: -2.52 0.83 0.43; In 19: -2.32 0.02 -1.57; In 6: 0.20 1.88 -2.20; O 79: -2.41 -1.86 -0.44; O 97: 1.54 2.68 -0.51; O 162: 1.27 -2.37 1.70; Zn 56: -2.86 -0.94 1.31; O 142: -1.55 2.58 -1.36; Ga 28: -1.99 2.68 0.47; Zn 63: -0.08 0.15 3.41; O 105: 2.09 0.93 -2.55; In 1: 2.64 -0.71 2.12; O 129: 3.44 0.45 -0.32; O 153: -0.36 3.36 1.34; O 151: -1.23 0.60 -3.38; O 134: 2.55 -2.50 -0.94; O 125: -0.12 -2.35 -3.13", "about_this_form": ["Its H is bonded as at charge +1, and metals nearby trap the two further electrons. Except in Ga-rich films with no In, such forms nearly always lie over their site's form at +1 in HSE06, even with the Fermi level at the conduction edge.", "The film doesn't go back once this defect is undone, so its changes include a lasting rearrangement."], "atoms": [{"line": "O 1s of atom 104", "is": "a hydroxyl's O", "neighbours_(and_how_many_O_each_metal_has)": "Zn at 2.04 Å (4 O), In at 2.29 Å (6 O), In at 2.45 Å (6 O); H at 0.986 Å", "from_the_defect_Å": 0.99, "in_the_perfect_film": "Zn at 1.94 Å (5 O), In at 2.04 Å (5 O), In at 2.17 Å (6 O)", "moved_from_there_Å": 0.43, "initial-state_shift_in_r²SCAN_eV": 0.3, "of_which_the_change_from_the_perfect_film_eV": 0.96, "shift_with_the_hole_eV": {"r²SCAN": 0.8, "LAK": 0.94, "HSE06": 0.78}}, {"line": "In 3d of atom 1", "is": "a metal with a share of the trapped electrons", "neighbours": "O at 2.19 and 2.36 Å; nearest metal Zn at 3.13 Å", "from_the_defect_Å": 3.46, "in_the_perfect_film": "O at 2.04, 2.06, 2.07, 2.11 and 2.32 Å; nearest metal Zn at 3.02 Å", "moved_from_there_Å": 3.42, "s_electrons_gained_in_r²SCAN": 0.36, "initial-state_shift_in_r²SCAN_eV": 0.25, "of_which_the_change_from_the_perfect_film_eV": 0.64, "shift_with_the_hole_eV": {"r²SCAN": -0.28, "LAK": -0.23, "HSE06": -0.34}}], "other_atoms_within_4_Å": {"columns": "the atom (and its neighbours), its distance from the defect in Å, its initial-state shift in r²SCAN, and the change in that from the perfect film, in eV", "rows": ["O 147 (InGaZn) 1.78 0.00 0.03", "Zn 57 (4 O, was 5 O) 2.41 0.66 0.67", "Ga 32 (4 O) 2.66 0.37 0.01", "O 165 (InGaZn2, was In2GaZn) 2.69 -0.03 -0.07", "In 19 (6 O) 2.80 0.30 0.00", "In 6 (6 O) 2.90 -0.13 0.35", "O 79 (In2GaZn, was In3Zn) 3.08 -0.60 -0.41", "O 97 (InGa2Zn) 3.14 0.72 0.12", "O 162 (In2Zn) 3.18 -0.37 -0.21", "Zn 56 (4 O, was 5 O) 3.29 0.35 0.29", "O 142 (In2Ga, was In3Ga) 3.30 -0.49 -0.12", "Ga 28 (5 O) 3.37 0.16 -0.10", "Zn 63 (4 O) 3.41 -0.17 0.33", "O 105 (In2GaZn) 3.43 0.34 0.63", "O 129 (Ga2Zn) 3.48 -0.17 0.15", "O 153 (InGa2Zn) 3.63 0.88 0.08", "O 151 (In2GaZn) 3.65 0.45 0.10", "O 134 (In2GaZn) 3.69 0.55 0.20", "O 125 (In2Zn) 3.91 -0.08 0.20"]}, "initial-state_shifts_in_r²SCAN_of_the_cell's_95_O_other_than_a_hydroxyl's": {"mean_change_from_the_perfect_film_of_the_12_within_4_Å_eV": 0.06, "greatest_eV": {"here": 0.88, "at_the_same_sites_in_the_perfect_film": 0.9}, "number_over_+0.8_eV": {"here": 2, "at_the_same_sites_in_the_perfect_film": 1}}, "rough_addition_to_the_shifts_beside_the_defect_if_it_were_alone,_with_no_background_or_free_carriers,_as_a_point_charge_in_the_film's_calculated_static_permittivity_eV": -0.2, "mean_seconds_for_one_hole_on_16_vCPUs,_with_the_last_two_starting_from_r²SCAN's_orbitals": {"the start in PBEsol": 315, "r²SCAN": 528, "LAK": 625, "HSE06": 2676}, "run_times": ["r²SCAN ground state, with core levels and field gradients, in VASP, 2 runs (168 to 169 atoms): 577 to 1,167 s each on 16 vCPUs (AMD EPYC, Intel Xeon).", "single points with a core hole in r²SCAN, then LAK, then HSE06, in VASP, 2 runs (169 atoms): 4,143 to 4,149 s each on 16 vCPUs (AMD EPYC, Intel Xeon).", "LAK ground state, with core levels and field gradients, in VASP (169 atoms): 985 s on 16 vCPUs (AMD EPYC).", "HSE06 ground state, with core levels and field gradients, in VASP (169 atoms): 4,146 s on 16 vCPUs (AMD EPYC)."]}